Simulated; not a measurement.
{"formula": "MgB4", "space_group": "Pnma", "property": "Seebeck coefficient against doping and temperature", "of": {"carriers": "holes"}, "method": {"name": "Boltzmann equation at a constant relaxation time, on r²SCAN's bands with spin–orbit coupling", "program": "The DFT code and BoltzTraP2 26.3.1", "known_error": "In our tests on 18 doped crystals with gaps under 1 eV in r²SCAN, it missed 76 measured coefficients by 24 μV/K in the median, and nine in ten by under 100."}, "notes": ["BoltzTraP2 interpolated the bands from 490 k-points that symmetry leaves distinct, and misses further points near the edges by about 2 meV.", "The undoped values hang on the gap, and the coefficient above all on the assumption that electrons and holes have the same relaxation time. At 300 K they hold only for a perfect crystal, since a real one's defects can outnumber so few carriers.", "Each mass is that of one parabolic band with as many holes and the same conductivity or Seebeck coefficient. Those are of the holes alone, and count the undoped crystal's own among them.", "The values without an axis are for grains of all orientations side by side.", "While one sign of carrier conducts, the coefficient depends on how the relaxation time changes with energy, and not on its length. The second set of values has scattering in proportion to the density of states, which in doped crystals missed measurements by more, nearly always falling short, and sometimes had the wrong sign.", "The highest power factor is sought among the dopings of 10¹⁷ to 10²¹ per cm³ that give the coefficient the carriers' own sign, and leave the Fermi level within 0.5 eV of the gap.", "Doping only moves the Fermi level in the static crystal's bands, which is crude at 10²¹ per cm³. Phonon drag and polarons are left out, and whether the crystal can be so doped or so heated isn't calculated."], "caution": "Some of these results are doubtful; see the notes after them.", "structure": {"cell": {"a": 5.483, "b": 4.38, "c": 7.398}, "sites": [["Mg", "4c", 0.043, 0.25, 0.1386], ["B", "4c", 0.0521, 0.25, 0.6478], ["B", "4c", 0.2214, 0.25, 0.8477], ["B", "8d", 0.1328, 0.0581, 0.4372]], "relaxed_in": "r²SCAN", "starting_structure": "a measured one from the Crystallography Open Database"}, "values": {"net_doping_per_cm3": [1e+18, 1e+19, 1e+20, 1e+21], "seebeck_coefficient_microvolt_per_K": {"300 K": [361, 174, 48, null], "600 K": [263, 251, 92, null], "900 K": [60, 199, 129, null]}, "seebeck_coefficient_with_scattering_by_density_of_states_microvolt_per_K": {"300 K": [315, 136, 27, null], "600 K": [357, 209, 57, null], "900 K": [260, 230, 86, null]}, "seebeck_coefficient_by_axis_microvolt_per_K": {"a": {"300 K": [356, 168, 42, null], "600 K": [393, 244, 82, null], "900 K": [293, 265, 117, null]}, "b": {"300 K": [388, 198, 62, null], "600 K": [-14, 272, 115, null], "900 K": [-205, 64, 154, null]}, "c": {"300 K": [366, 178, 52, null], "600 K": [183, 255, 99, null], "900 K": [-22, 167, 138, null]}}, "conductivity_over_relaxation_time_1e18_per_ohm_m_s": {"300 K": [0.1, 1.0, 8.7, null], "600 K": [0.16, 0.96, 8.5, null], "900 K": [0.8, 1.2, 8.2, null]}, "conductivity_over_relaxation_time_by_axis_1e18_per_ohm_m_s": {"a": {"300 K": [0.22, 2.1, 16, null], "600 K": [0.28, 1.9, 15, null], "900 K": [1.1, 2.1, 14, null]}, "b": {"300 K": [0.039, 0.42, 5.4, null], "600 K": [0.11, 0.48, 5.5, null], "900 K": [0.82, 0.87, 5.6, null]}, "c": {"300 K": [0.05, 0.5, 4.6, null], "600 K": [0.086, 0.49, 4.6, null], "900 K": [0.49, 0.67, 4.5, null]}}, "undoped_seebeck_coefficient_microvolt_per_K": {"300 K": 170, "600 K": 64, "900 K": 31}, "undoped_seebeck_coefficient_with_scattering_by_density_of_states_microvolt_per_K": {"300 K": 701, "600 K": 372, "900 K": 260}, "undoped_seebeck_coefficient_by_axis_microvolt_per_K": {"a": {"300 K": 738, "600 K": 407, "900 K": 293}, "b": {"300 K": -541, "600 K": -317, "900 K": -236}, "c": {"300 K": -120, "600 K": -76, "900 K": -54}}, "undoped_conductivity_over_relaxation_time_1e18_per_ohm_m_s": {"300 K": 0.0006, "600 K": 0.11, "900 K": 0.78}, "undoped_conductivity_over_relaxation_time_by_axis_1e18_per_ohm_m_s": {"a": {"300 K": 0.00087, "600 K": 0.15, "900 K": 1.0}, "b": {"300 K": 0.00054, "600 K": 0.11, "900 K": 0.84}, "c": {"300 K": 0.00038, "600 K": 0.07, "900 K": 0.49}}, "undoped_carriers_of_each_sign_per_cm3": {"300 K": 3700000000000000.0, "600 K": 7.4e+17, "900 K": 5.6e+18}, "fermi_level_below_the_valence_band_top_eV": {"300 K": [-0.04, 0.03, 0.2, null], "600 K": [-0.13, -0.02, 0.19, null], "900 K": [-0.12, -0.06, 0.17, null]}, "conductivity_mass_in_electron_masses": {"300 K": [0.27, 0.28, 0.32, null], "600 K": [0.29, 0.3, 0.33, null], "900 K": [0.31, 0.32, 0.34, null]}, "seebeck_mass_in_electron_masses": {"300 K": [0.36, 0.35, 0.35, null], "600 K": [0.35, 0.35, 0.35, null], "900 K": [0.35, 0.35, 0.36, null]}, "highest_power_factor_over_relaxation_time_1e10_W_per_m_K2_s": {"300 K": 3.1, "600 K": 8.0, "900 K": 14}, "doping_at_that_power_factor_per_cm3": {"300 K": 1e+19, "600 K": 4e+19, "900 K": 9e+19}, "seebeck_coefficient_at_that_power_factor_microvolt_per_K": {"300 K": 146, "600 K": 143, "900 K": 134}, "gap_of_these_bands_eV": 0.44}, "ground_state": {"method": "r²SCAN", "program": "dft", "energy_above_hull_meV_per_atom": 0, "magnetic_order": "none"}, "notes_on_the_results": {"notes": ["The undoped crystal's own electrons and holes change the coefficient by 10 μV/K or more up to 10¹⁸ per cm³ at 600 K and up to 10¹⁹ at 900 K, and the second set's often at heavier doping and lower temperature too. Those values hang on the gap, and on giving electrons and holes the same relaxation time. r²SCAN usually makes a gap too narrow. HSE06 gives these bands a gap of 0.67 eV.", "The bands have a gap of 0.44 eV, against a gap of 0.45 eV without spin–orbit coupling.", "Within 0.3 eV of their top, the valence bands have maxima at Γ (one valley).", "A null Seebeck coefficient at one doping is where the Fermi level would lie over 0.5 eV beyond the gap, which wasn't calculated.", "The remaining notes are on the crystal's structure and ground state.", "In r²SCAN, a gap as narrow as this crystal's is often half the real one, or less."]}, "run_times": {"this_property": ["r²SCAN+SOC single point with band energies, 4 runs (20 atoms, 96 k-points): from 34 s (bands at 101 k-points) to 97 s (bands at 52 k-points) on 16 vCPUs, summing to 4.6 min.", "BoltzTraP2, band interpolation and Boltzmann transport (20 atoms, 6 bands, 490 irreducible k-points): 15 s on 4 vCPUs (Intel Xeon).", "BoltzTraP2, band interpolation and search for valleys (20 atoms, 6 bands, 490 irreducible k-points): 13 s on 4 vCPUs (Intel Xeon).", "Together these used 75 vCPU-minutes."]}}